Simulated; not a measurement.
{"formula": "YPtBi", "space_group": "F-43m", "property": "optical response and colour of a metal", "method": {"name": "r²SCAN+rVV10", "program": "dft", "known_error": "In our tests on 21 metals, its reflectance near 633 nm missed the measured one by 4 percentage points in the median, but by 19 to 28 in copper, TiN and AuAl₂, and in an earlier test by 38 in VN."}, "notes": ["The spectrum is that of independent particles, without local fields or spin–orbit coupling. The free electrons' damping isn't calculated, but taken as 0.1 eV. The transitions between bands are smeared by 0.1 eV, and their lifetimes, which would smooth peaks and dips, are left out.", "A reflectance is a flat surface's at normal incidence, and the colour is that of its mirror reflection in daylight. They and ε are means over polarisations. The film is free-standing and has that mean ε, and the sunlight is AM1.5G. The sphere is far smaller than the wavelength, and a value for a range is a mean over photon energy."], "caution": "Some of these results are doubtful; see the notes after them.", "values": {"unscreened_plasma_energy_of_free_electrons_eV": null, "lowest_plasmon_eV": null, "interband_onset_eV": null, "reflectance_percent": {"450 nm": 53, "550 nm": 49, "633 nm": 49, "650 nm": 49}, "permittivity_at_633_nm": {"ε1": 17, "ε2": 20}, "interband_ε2": {"0.5 eV": 12, "0.75 eV": 11, "1 eV": 11, "1.25 eV": 11, "1.5 eV": 11, "2 eV": 20, "3 eV": 14, "5 eV": 9.9}, "colour_CIELAB": {"L*": 76, "a*": 0, "b*": -3, "C*": 3}, "sunlight_absorbed_by_an_opaque_piece_percent": 54, "daylight_through_a_10_nm_film_percent": 20, "absorption_of_a_small_sphere_in_water_um2_per_um3": {"400 to 700 nm": 11, "700 to 1350 nm": 2.4}, "mean_interband_ε2_from_800_to_2500_nm": 11}, "structure": {"cell": {"a": 6.675}, "sites": [["Y", "4a", 0, 0, 0], ["Pt", "4c", 0.25, 0.25, 0.25], ["Bi", "4b", 0.5, 0.5, 0.5]], "relaxed_in": "r²SCAN+rVV10", "starting_structure": "a calculated one from the Materials Project"}, "ground_state": {"method": "r²SCAN+rVV10", "program": "dft", "energy_above_hull_meV_per_atom": 0, "magnetic_order": "none"}, "notes_on_the_results": {"notes": ["In this method it is a semimetal, whose few free carriers depend on how the Fermi level is smeared. Their plasma energy comes out about 0.3 eV, which is too rough to count as a value, and the plasmon gets none either.", "Up to 8 eV, the mean ε₂ of the transitions between bands has local peaks of 23 at 2.6 eV, 15 at 4.3 eV, 13 at 5.4 eV and 11 at 6.0 eV. It is already over 1 at 0.3 eV, the lowest energy that is looked at, so no onset is given.", "Between 0.5 and 5 eV, a small sphere of it in water absorbs with its most prominent peak at 3.22 eV, where its cross-section for each volume is 31 μm² per μm³ and ε is 0.46 + 9.3i. By 5 eV that cross-section has risen further, to 49. The sphere's plasmon needs ε₁ near −3.5 and a small ε₂.", "The remaining notes are on the crystal's structure and ground state.", "The ground state's bands, in r²SCAN+rVV10, touch or overlap only slightly, and that functional can close a real gap."]}, "run_times": {"this_property": ["r²SCAN+rVV10 single point with independent-particle optics (3 atoms, 9×9×9 k-mesh, 32 empty bands, k·p interpolation between the k-points): 3.2 min on 4 vCPUs (AMD EPYC)."]}}